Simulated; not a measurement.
{"formula": "Y2CuZn4Al3", "space_group": "P-4m2", "property": "Bader charges", "method": {"name": "r²SCAN, with Bader's analysis of the density", "program": "our DFT code", "known_error": "In our tests on over 100 crystals, our DFT code's and VASP's mean charges of an element differed by 0.01 e in the median, and by about 0.3 e at most, in perchlorates, where our DFT code's match a calculation with all the electrons."}, "notes": ["Sites are numbered by element in the order of the structure's list, and are given only where an element's atoms differ by 0.05 e or more.", "A Bader charge is not an oxidation state: in a salt it's usually smaller, and in an alloy it also counts how the atoms share the space.", "Our own script averages the atoms' charges, and gives any maximum of the density on a bond between two like atoms of a non-metal or metalloid to those atoms.", "Electrons between the atoms, as in an electride, count as an atom's unless the density has a maximum there."], "structure": {"cell": {"a": 4.131, "c": 10.499}, "sites": [["Y", "2g", 0, 0.5, 0.2462], ["Cu", "1a", 0, 0, 0], ["Zn", "1c", 0.5, 0.5, 0.5], ["Zn", "1d", 0, 0, 0.5], ["Zn", "2g", 0, 0.5, 0.8691], ["Al", "1b", 0.5, 0.5, 0], ["Al", "2g", 0, 0.5, 0.6388]], "relaxed_in": "r²SCAN", "starting_structure": "a calculated one from the Alexandria database"}, "values": {"mean_charges_e": {"Y": 1.65, "Cu": -0.52, "Zn": -1.29, "Al": 0.79}, "charges_of_unlike_sites_e": {"Zn1": -1.09, "Zn2": -1.07, "Zn3": -1.49, "Al1": 1.05, "Al2": 0.66}, "mean_basin_volumes_Å3": {"Y": 16.7, "Cu": 17.2, "Zn": 22.1, "Al": 13.4}}, "ground_state": {"method": "r²SCAN", "program": "our DFT code", "energy_above_hull_meV_per_atom": 71, "magnetic_order": "none"}, "run_times": {"this_property": ["Our DFT code, r²SCAN single point with Bader charges (10 atoms, 486 k-points): 42 s on 4 vCPUs (AMD EPYC)."]}}